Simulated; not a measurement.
{"formula": "Rb4LiMn3Br12", "space_group": "Im-3m", "property": "magnetic ground state among collinear orders", "method": {"name": "r²SCAN+U+rVV10 (U = 1.7 eV on Mn)", "program": "dft", "known_error": "On oxides and halides with a U in our tests, it told rightly whether a magnet has a net moment or is an antiferromagnet in 158 of 184, missed measured ordered moments by 0.3 μB on average, and gave an order to 10 of 11 that really have none. Its competing phases and elements may have used any of our builds. Put on one zero, their energies agreed within 0.13 meV per atom in nine of ten, but about one magnetic run in fifty ended in another state."}, "notes": ["The moments are spins alone, and a site's is that within a sphere whose radius is about 0.4 of its atom's shortest bond.", "The polarisation is averaged over about 0.1 eV."], "caution": "Some of these results are doubtful; see the notes after them.", "values": {"magnetic_order": "ferromagnetic", "kind_of_order_is_decided_in_this_method": true, "net_moment_μB_per_formula_unit": 14.0, "magnetisation_T": 0.28, "site_moments_μB": {"Mn": 4.39}, "spin_polarisation_at_fermi_level_percent": 100, "whole_band_gap_of_the_insulating_spin_eV": 3.72, "list_of_orders": [{"order": "parallel spins", "energy_meV_per_magnetic_atom": 0}, {"order": "spins opposed in 1/6 of the Mn–Mn pairs at 5.28 Å and 1/3 at 7.47 Å", "energy_meV_per_magnetic_atom": 17.3}, {"order": "spins opposed in 1/3 of the Mn–Mn pairs at 5.28 Å and 2/3 at 7.47 Å", "energy_meV_per_magnetic_atom": 18.2}, {"order": "spins opposed in 1/3 of the Mn–Mn pairs at 5.28 Å and half at 7.47 Å", "energy_meV_per_magnetic_atom": 37}, {"order": "spins opposed in all of the Mn–Mn pairs at 5.28 Å and none at 7.47 Å", "energy_meV_per_magnetic_atom": 82}]}, "structure": {"cell": {"a": 10.57}, "sites": [["Rb", "8c", 0.25, 0.25, 0.25], ["Li", "2a", 0, 0, 0], ["Mn", "6b", 0, 0.5, 0.5], ["Br", "12d", 0.25, 0, 0.5], ["Br", "12e", 0.2562, 0, 0]], "relaxed_in": "r²SCAN+U+rVV10 (U = 1.7 eV on Mn)", "starting_structure": "a calculated one from the Alexandria database"}, "ground_state": {"method": "r²SCAN+U+rVV10", "program": "dft", "energy_above_hull_meV_per_atom": 22}, "notes_on_the_results": {"notes": ["By their coarse meshes of k-points, the list's energies can be several meV off.", "The pairs that Br bridges at over 140° are Mn–Br–Mn at 5.28 Å (180°).", "This is the lowest state found from six collinear starts. The list's distances and energies, per Mn, are from rougher runs with fewer k-points, on the structure relaxed from parallel spins. With the two compared states relaxed and with the full k-points, the best other state of short period (spins opposed in 1/3 of the pairs at 5.28 Å and 2/3 at 7.47 Å) lies 16.4 meV per Mn higher. An order that turns over less often, as with two layers up and two down, or unevenly, as with one spin in four, lies closer to parallel spins, at +14.9 meV per Mn with the full k-points, but isn't counted as the best other state. The list leaves out further states, from +53 up.", "The electrons with a U may settle in several states, and this is the lowest that a search found in this cell.", "The ground state's Fermi level lies about 0.3 eV below a gap of about 2.9 eV, with 1 hole between them for every 20 atoms. A functional without exact exchange, or a high symmetry, can spread out a carrier that the real crystal traps. It is a half-metal, with its gap in the minority spin.", "The crystal comes out as a metal with its U, which suits insulators: a U favours moments, and an order of charges or orbitals that would open a gap can be missed."]}}